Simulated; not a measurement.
{"formula": "Sc3Ir2Ga9", "space_group": "Immm", "property": "plasma frequency and Fermi velocity", "method": {"name": "r²SCAN", "program": "The DFT code and BoltzTraP2 26.3.1", "known_error": "In our tests on 28 metals, its plasma frequencies missed the measured ones by 13% in the median and were mostly too high, most of all in the magnets Fe and FeSn, at 1.7 and 2.6 times the measured."}, "notes": ["BoltzTraP2 interpolated the bands from 403 irreducible k-points. The sums over the Fermi surface are at 300 K, without spin–orbit coupling. The plasma frequency is Drude's, unscreened. All electrons are taken to have one mean free path λ, which isn't calculated. Correlations that make electrons heavier are left out."], "structure": {"cell": {"a": 4.145, "b": 9.336, "c": 11.878}, "sites": [["Sc", "2a", 0, 0, 0], ["Sc", "4i", 0, 0, 0.2944], ["Ir", "4h", 0, 0.1684, 0.5], ["Ga", "2d", 0.5, 0, 0.5], ["Ga", "8l", 0, 0.2846, 0.1382], ["Ga", "8l", 0, 0.3676, 0.3496]], "relaxed_in": "r²SCAN", "starting_structure": "a calculated one from the Alexandria database"}, "values": {"plasma_frequency_eV": 2.96, "rms_fermi_velocity_1e5_m_per_s": 4.68, "resistivity_times_mean_free_path_1e-16_ohm_m2": 29.4, "lowest_plasma_frequency_eV": 2.77, "highest_plasma_frequency_eV": 3.26, "resistivity_times_mean_free_path_along_best_axis_1e-16_ohm_m2": 28.3, "resistivity_times_mean_free_path_along_worst_axis_1e-16_ohm_m2": 30.8}, "ground_state": {"method": "r²SCAN", "program": "dft", "energy_above_hull_meV_per_atom": 51, "magnetic_order": "none"}, "notes_on_the_results": {"notes": ["The plasma frequency is 3.26 eV along a, 2.82 along c and 2.77 along b, with a root mean square of 2.96. On their own k-mesh, these sums have 0.25 states per eV and atom at the Fermi level.", "The resistivity times λ is 28.3 × 10⁻¹⁶ Ω m² along b, 29.3 along a and 30.8 along c, with a harmonic mean of 29.4."]}, "run_times": {"this_property": ["r²SCAN single point with band energies, 5 runs (14 atoms, 288 k-points): from 14 s (bands at 176 k-points) to 95 s (bands at 403 k-points) on 16 vCPUs, summing to 2.8 min.", "BoltzTraP2, band interpolation and Boltzmann transport, 3 runs (14 atoms, 4 bands): from 3 s (64 irreducible k-points) to 5 s (403 irreducible k-points) on 4 vCPUs (AMD EPYC), summing to 12 s.", "Together these used 46 vCPU-minutes."]}}